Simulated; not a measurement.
{"formula": "Sm(IO3)3", "space_group": "P2_1/c", "property": "band gap under pressure", "method": {"name": "r²SCAN, from cells of slightly less and more volume with the shape and atoms relaxed, at 0 K", "program": "our DFT code", "known_error": "In our tests of r²SCAN on nine mostly stiff crystals without moments, the gap's dE/d ln V was on average 1.0 eV from the measured one and its dE/dP 7 meV per GPa, though a soft crystal's error per GPa can be many times that; none of those tests used our PAW files with 4f in the core."}, "notes": ["With 4f held in the core, the band edges are those of the other electrons, and the real crystal may have a 4f level between them.", "The slopes leave out spin–orbit coupling, which can change them.", "The remaining notes are on the crystal's structure and ground state.", "Sm is calculated as trivalent, with its 4f electrons held in the core, so their moment and levels are left out. Its PAW file is pslibrary's, regenerated with an added f projector that was set by agreement with VASP.", "Sm's empty 4f level may really lie below the conduction band, and narrow the gap.", "The gap in r²SCAN is usually too narrow, unless a real 4f level lies inside it.", "The ground state's values with spin–orbit coupling are our DFT code's without it, plus the changes that VASP finds in r²SCAN, since our DFT code can't add it with our PAW files that hold 4f electrons in the core."], "caution": "Some of these results are doubtful; see the notes after them.", "values": {"gap_slope_with_pressure_meV_per_GPa": -29.5, "gap_slope_with_log_volume_eV": 0.93, "least_direct_gap_slope_with_log_volume_eV": 0.51, "hydrostatic_bulk_modulus_GPa": 31.5}, "structure": {"cell": {"a": 7.205, "b": 8.596, "c": 13.499, "beta": 99.6}, "sites": [["Sm", "4e", 0.1736, 0.2433, 0.1444], ["I", "4e", 0.1692, 0.7061, 0.112], ["I", "4e", 0.2681, 0.0223, 0.8904], ["I", "4e", 0.3282, 0.544, 0.8578], ["O", "4e", 0.0224, 0.5232, 0.3873], ["O", "4e", 0.0283, 0.1691, 0.4864], ["O", "4e", 0.1478, 0.6919, 0.825], ["O", "4e", 0.1586, 0.5274, 0.1824], ["O", "4e", 0.233, 0.2086, 0.8256], ["O", "4e", 0.3207, 0.0792, 0.0205], ["O", "4e", 0.338, 0.0285, 0.2327], ["O", "4e", 0.3627, 0.6641, 0.0466], ["O", "4e", 0.4745, 0.1727, 0.6354]], "relaxed_in": "r²SCAN", "starting_structure": "a calculated one from the Materials Project"}, "ground_state": {"method": "r²SCAN", "program": "our DFT code", "energy_above_hull_meV_per_atom": 6, "band_gap_eV": 4.06, "band_gap_with_spin_orbit_eV": 4.02, "magnetic_order_without_4f_moments": "none"}, "notes_on_the_results": {"notes": ["With 2% less and more volume (steps of 0.02 in ln V), and the shape and atoms relaxed, the pressure changes by +0.65 and −0.60 GPa, which is a bulk modulus of 31.5 GPa. Each 1% of volume changes a by 0.18%, b by 0.50% and c by 0.26%, and the angles too.", "The r²SCAN gap changes by −19 meV when squeezed and by +18 meV when stretched, so dE/d ln V is 0.93 eV and dE/dP is −29.5 meV per GPa.", "The least direct gap changes by −12 meV when squeezed and by +8 meV when stretched, so its dE/d ln V is 0.51 eV and its dE/dP is −16.1 meV per GPa.", "A slope of under 1 eV in the volume is within the method's error, so even its sign is unsure.", "The remaining notes are on the crystal's structure and ground state.", "The crystal lies 6 meV per atom above another structure of this formula, one built by analogy with a form of PrI₃O₉, in space group P2_1/c too but with its atoms arranged differently."]}, "run_times": {"this_property": ["Our DFT code, r²SCAN relaxation in a fixed cell, 9 runs (52 atoms, 48 k-points): from 65 s (3 steps) to 3.3 min (7 steps) on 16 vCPUs (Intel Xeon), summing to 18 min.", "Our DFT code, r²SCAN single point with band energies, 3 runs (52 atoms, bands at 26 k-points): from 23 s (12 k-points) to 35 s (18 k-points) on 16 vCPUs (Intel Xeon), summing to 87 s.", "Together these used 5.2 vCPU-hours."]}}